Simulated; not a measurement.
{"formula": "NdRu4Sb12", "space_group": "Im-3", "property": "electric field gradients and quadrupole couplings", "method": {"name": "r²SCAN", "program": "our DFT code", "known_error": "In our tests on 74 crystals, 83 quadrupole couplings of various elements lay typically 10% from the measured ones, and within 25% four times in five, though small ones can be far off."}, "notes": ["The gradients are for atoms at rest. Vzz is the tensor's principal value of largest size. A coupling is the size of eQVzz/h, for the isotope's tabulated quadrupole moment Q (Stone, IAEA, INDC(NDS)-0833, 2021).", "Spin–orbit coupling is left out, which can move the gradients at and beside Sb. In our tests it moved some heavy elements' by next to nothing, and Bi's in Bi₂Se₃ by over half.", "In our tests on five metals of lanthanides with 4f in the core, each relaxed in both codes, our DFT code's and VASP's gradients at atoms other than the lanthanide and Pt differed by up to a quarter, and small ones and their asymmetries by more.", "Any hyperfine field from the 4f moments of Nd is left out.", "The remaining notes are on the crystal's structure and ground state.", "Nd is calculated as trivalent, with its 4f electrons held in the core, so their moment and levels are left out. Its PAW file is pslibrary's, regenerated with an added f projector that was set by agreement with VASP.", "The ground state's values with spin–orbit coupling are our DFT code's without it, plus the changes that VASP finds in r²SCAN, since our DFT code can't add it with our PAW files that hold 4f electrons in the core."], "caution": "Some of these results are doubtful; see the notes after them.", "values": {"sites": {"Nd": {"Vzz_1e21_V_per_m2": 0.0}, "Ru": {"Vzz_1e21_V_per_m2": 5.86, "asymmetry": 0.0, "isotope": "101Ru", "quadrupole_coupling_size_MHz": 65.2, "highest_NQR_line_MHz": 19.6}, "Sb": {"Vzz_1e21_V_per_m2": -19.1, "asymmetry": 0.42, "Vzz_axis": "along ⟨100⟩", "isotope": "121Sb", "quadrupole_coupling_size_MHz": 251, "highest_NQR_line_MHz": 72.8}}}, "structure": {"cell": {"a": 9.33}, "sites": [["Nd", "2a", 0, 0, 0], ["Ru", "8c", 0.25, 0.25, 0.25], ["Sb", "24g", 0, 0.1577, 0.3407]], "relaxed_in": "r²SCAN", "starting_structure": "a calculated one from the Materials Project"}, "ground_state": {"method": "r²SCAN", "program": "our DFT code", "energy_above_hull_meV_per_atom": 0, "magnetic_order_without_4f_moments": "none"}, "notes_on_the_results": {"notes": ["By Löwdin's projections, Sb's p orbital along the axis of Vzz holds 1.18 electrons, and the two across it 1.04 each on average. These counts move charge from anions to cations, so they compare only between sites with like neighbours, and to about 0.03 electron. In our tests an imbalance of under 0.2 electron followed the gradient poorly.", "At Ru, a coarser mesh of k-points may change the gradient by up to a quarter, or by 0.04 × 10²¹ V/m² where it is small."]}, "run_times": {"this_property": ["Our DFT code, r²SCAN single point with electric field gradients (17 atoms, 8×8×8 k-mesh): 14 s on 16 vCPUs (AMD EPYC).", "Our DFT code, r²SCAN single point with electric field gradients (17 atoms, 6×6×6 k-mesh): 20 s on 4 vCPUs (AMD EPYC).", "Our DFT code, r²SCAN single point (17 atoms, 6×6×6 k-mesh): 33 s on 4 vCPUs (AMD EPYC).", "Together these used 7.3 vCPU-minutes."]}}